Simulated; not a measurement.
{"material": "amorphous SiO₂/largely crystalline HfO₂ with an oxide layer of 50% Ca and 50% Pb", "family": "dipole layers between amorphous silica and largely crystalline hafnia", "design": {"dopant": "Ca", "codopant": "Pb", "share": 50}, "added_cations_1e14_per_cm2": {"Ca": 3.63, "Pb": 3.63}, "method": "Learned potentials made this structure. NEP89 quenched the two films, and PET-MAD relaxed them, and then, with every mass set to 25 u, melted the middle of the stack at 5000 K, held it at 3200 K for 4.5 ps, cooled it to 1400 K in 9 ps and then to 100 K, and relaxed it. r²SCAN at 500 eV (PAW, Γ point, dipole correction) then relaxed it for up to 12 steps, towards 0.12 eV/Å. Atoms tagged 0 stayed where the potentials put them, and those tagged 2 moved as one body. The undoped stacks' and crystalline oxides' values were calculated beforehand in the DFT code, with the same PAW files. A threshold shift is the vacuum step of a blank, which is the same stack with a layer of HfO₂, less this stack's.", "check_against_measurements": "This method missed its check: for six elements, differences between mean shifts were 0.32 V off, where 0.25 was allowed and predicting no change gives 0.44. That supports a large change's direction, and not its size. The other quantities are unchecked. No measured shift was compared for Ca. No measured shift was compared for Pb.", "limits": "There is no silicon channel, gate metal or fixed charge, and the layer was put at the interface by hand. The potentials have no explicit long-range electrostatics. PET-MAD's energies favour large dipoles more than r²SCAN's do, so it probably exaggerates differences between layers. The slab's free faces can set its gap. The melt's height is fixed by an assumed volume for each oxide, which the added thickness mostly repeats.", "note": "This is one small glass. Its step scatters from glass to glass by 0.6 to 1.2 V, depending on the layer, so only the mean of many is a prediction. A state's shares are as the DFT code divides it among the atoms, and another division would give other shares.", "zero_of_the_shifts": "The blank only adds HfO₂ to HfO₂, which should shift nothing, yet its vacuum step lies 0.26 ± 0.05 V from that of the stack with no layer, for an unknown cause. So the zero of these shifts is unsure by about that much, and those from the blank were mostly more negative than the measured ones.", "threshold_shift_of_all_cells_V": {"mean": -0.841, "standard_error": 0.073, "cells": 128, "mean_from_the_stack_with_no_layer": -0.576}, "r2SCAN": {"vacuum_step_hafnia_less_silica_eV": -1.046, "slab_gap_eV": 3.926, "highest_filled_state_shares": {"Si": 0.0, "O": 0.93, "Hf": 0.05, "Ca": 0.0, "Pb": 0.01}, "lowest_empty_state_shares": {"Si": 0.04, "O": 0.41, "Hf": 0.01, "Ca": 0.02, "Pb": 0.52}, "threshold_shift_V": -0.737, "largest_force_left_eV_per_angstrom": 0.112, "dopants": {"Ca": {"effective_coordination_number": 5.16, "oxygen_bond_angstrom": 2.379, "share_of_its_oxygens_on_Si": 0.6, "share_of_its_oxygens_on_Hf": 0.6}, "Pb": {"effective_coordination_number": 3.61, "oxygen_bond_angstrom": 2.36, "share_of_its_oxygens_on_Si": 0.77, "share_of_its_oxygens_on_Hf": 0.38}}, "Si_O_Si_bridges": 38, "oxygens_on_one_Si": 20, "O_O_bonds": 0}, "structure_from_the_learned_potentials": {"cell_angstrom": [10.5, 10.5, 29.0], "elements": "Si Si Si O O Si O Si O O O O O Si O Si O Si O O O Si O O Si O O O O O Si Si Si O Si Si O Si O O O O Si O Si O O O O O Si Si O O O Si Si O O O Si O O Si O O O O O O O O O O Hf O Hf Hf Hf O O Hf O O O O O O Hf Hf O Hf Hf O O Hf Hf O O Hf Hf Hf O O O Hf O Hf O Hf Hf O O O O O Hf O O Hf O O O O O O O O O O Hf O O O O O Hf O O Hf O O O Hf O O Ca O O O Pb O O O Ca Ca Ca Pb Pb Pb", "tags": "0111111110000101010111011111001000110011111001111100000000010000100101112111222211211221122121221212212121112212111211221111212112112221212222211111111111111111", "positions_angstrom": [[6.223, 4.49, 6.409], [6.429, 4.571, 9.474], [8.365, 2.555, 10.686], [4.947, 5.165, 9.929], [7.827, 6.359, 16.493], [0.95, 5.689, 10.667], [0.982, 4.883, 9.26], [8.477, 5.778, 11.308], [8.546, 7.369, 11.55], [4.187, 0.811, 5.758], [7.568, 8.087, 5.86], [6.368, 3.982, 7.937], [7.666, 4.291, 5.661], [6.384, 7.014, 16.799], [9.73, 7.758, 7.341], [2.837, 10.348, 14.99], [4.166, 2.169, 7.953], [8.494, 2.927, 13.737], [9.373, 4.705, 7.595], [8.926, 2.684, 12.183], [3.086, 9.708, 13.549], [10.054, 4.062, 15.809], [4.89, 8.663, 6.214], [7.592, 5.069, 12.421], [8.521, 8.139, 12.993], [3.707, 9.581, 16.143], [10.052, 5.232, 11.36], [6.62, 9.366, 10.441], [3.679, 10.112, 8.052], [10.27, 10.38, 7.069], [7.416, 10.37, 11.471], [9.988, 9.17, 8.083], [6.169, 7.696, 6.669], [6.127, 0.39, 8.234], [6.927, 9.439, 8.823], [3.841, 6.26, 10.583], [9.416, 6.224, 5.312], [9.2, 7.764, 5.806], [9.437, 3.12, 9.654], [2.499, 5.457, 11.219], [9.376, 4.177, 14.334], [8.82, 3.802, 16.828], [1.83, 8.33, 9.88], [8.571, 9.499, 8.76], [10.389, 3.931, 8.608], [7.694, 5.535, 9.848], [8.077, 0.981, 10.508], [6.823, 3.206, 10.405], [0.745, 7.282, 10.522], [6.891, 2.761, 13.896], [9.216, 4.729, 5.965], [3.746, 9.859, 6.432], [6.428, 7.874, 8.293], [5.076, 3.48, 5.804], [2.205, 9.547, 5.891], [0.645, 10.102, 5.736], [0.906, 2.618, 6.066], [0.977, 9.071, 8.703], [0.717, 1.18, 5.264], [3.147, 7.352, 9.519], [3.995, 2.358, 6.332], [5.842, 6.102, 6.371], [2.51, 2.918, 5.94], [4.596, 0.791, 8.715], [4.486, 0.901, 10.309], [0.59, 2.769, 7.686], [10.373, 3.712, 5.389], [2.192, 9.366, 11.024], [10.183, 8.895, 5.04], [8.582, 9.73, 12.414], [0.488, 5.286, 16.345], [5.126, 6.699, 15.892], [9.693, 4.703, 22.137], [6.435, 8.601, 17.226], [8.067, 4.927, 18.302], [0.607, 2.785, 15.792], [0.944, 0.568, 22.43], [6.193, 8.476, 23.527], [2.689, 3.229, 23.53], [6.193, 9.95, 22.138], [2.258, 3.41, 18.822], [9.732, 1.865, 19.751], [6.193, 1.977, 21.945], [0.83, 0.874, 20.315], [4.73, 8.474, 19.334], [4.441, 1.933, 23.902], [0.943, 1.938, 23.903], [4.448, 0.968, 20.288], [6.217, 1.771, 19.753], [9.693, 3.231, 23.53], [2.694, 9.953, 22.144], [9.74, 7.588, 19.812], [6.19, 3.228, 23.529], [9.72, 6.165, 18.36], [0.943, 7.186, 23.903], [9.696, 8.48, 23.532], [4.566, 9.933, 17.887], [2.693, 1.98, 21.944], [9.884, 7.96, 13.828], [4.443, 0.566, 22.429], [4.441, 5.814, 22.423], [8.101, 9.76, 18.001], [6.196, 7.226, 21.94], [4.441, 6.121, 20.337], [7.939, 1.933, 23.901], [0.944, 5.0, 18.602], [9.778, 8.709, 18.098], [2.563, 1.267, 19.396], [7.944, 7.183, 23.896], [0.942, 5.819, 22.427], [6.216, 7.27, 19.932], [0.939, 4.38, 23.956], [6.18, 6.109, 18.219], [9.81, 3.749, 19.247], [3.406, 4.323, 16.453], [4.442, 4.374, 23.951], [10.267, 0.842, 16.214], [0.981, 5.954, 20.303], [9.699, 1.982, 21.946], [2.694, 8.478, 23.529], [0.945, 8.495, 20.185], [6.243, 0.416, 12.46], [2.487, 6.466, 18.201], [7.978, 0.979, 20.308], [7.941, 4.375, 23.952], [8.77, 9.888, 16.057], [9.695, 9.952, 22.143], [7.818, 8.574, 19.736], [6.345, 0.455, 18.237], [6.192, 4.7, 22.137], [2.706, 7.757, 19.822], [1.306, 1.248, 17.633], [4.444, 7.181, 23.896], [2.692, 7.23, 21.943], [9.704, 7.232, 21.944], [3.952, 1.519, 17.796], [7.942, 5.815, 22.425], [2.807, 9.801, 18.914], [2.69, 4.702, 22.141], [7.943, 0.564, 22.43], [4.445, 9.623, 23.954], [7.942, 9.624, 23.955], [0.945, 9.628, 23.96], [2.605, 2.529, 16.586], [1.169, 10.232, 15.203], [4.602, 7.09, 11.718], [4.341, 4.689, 18.574], [9.164, 1.049, 17.99], [9.035, 1.594, 14.625], [3.202, 1.444, 15.036], [6.931, 0.523, 14.813], [7.908, 5.96, 20.241], [6.559, 3.529, 18.958], [7.123, 7.926, 13.761], [0.904, 9.395, 12.884], [9.744, 7.493, 16.11], [4.342, 9.401, 11.677], [2.901, 6.379, 15.824], [5.878, 6.053, 13.482], [5.148, 2.406, 12.027]]}, "structure_after_r2SCAN": {"cell_angstrom": [10.5, 10.5, 29.0], "elements": "Si Si Si O O Si O Si O O O O O Si O Si O Si O O O Si O O Si O O O O O Si Si Si O Si Si O Si O O O O Si O Si O O O O O Si Si O O O Si Si O O O Si O O Si O O O O O O O O O O Hf O Hf Hf Hf O O Hf O O O O O O Hf Hf O Hf Hf O O Hf Hf O O Hf Hf Hf O O O Hf O Hf O Hf Hf O O O O O Hf O O Hf O O O O O O O O O O Hf O O O O O Hf O O Hf O O O Hf O O Ca O O O Pb O O O Ca Ca Ca Pb Pb Pb", "tags": "0111111110000101010111011111001000110011111001111100000000010000100101112111222211211221122121221212212121112212111211221111212112112221212222211111111111111111", "positions_angstrom": [[6.223, 4.49, 6.409], [6.424, 4.644, 9.454], [8.307, 2.639, 10.675], [4.952, 5.255, 9.924], [7.366, 6.844, 16.486], [0.935, 5.699, 10.661], [0.99, 4.858, 9.274], [8.46, 5.866, 11.278], [8.571, 7.454, 11.528], [4.187, 0.811, 5.758], [7.568, 8.087, 5.86], [6.368, 3.982, 7.937], [7.666, 4.291, 5.661], [5.916, 7.507, 16.761], [9.73, 7.758, 7.341], [2.484, 10.778, 14.974], [4.166, 2.169, 7.953], [8.23, 3.262, 13.662], [9.373, 4.705, 7.595], [8.803, 2.841, 12.186], [2.848, 10.127, 13.556], [9.635, 4.46, 15.832], [4.89, 8.663, 6.214], [7.514, 5.185, 12.358], [8.449, 8.258, 12.948], [3.299, 10.024, 16.17], [10.024, 5.278, 11.36], [6.593, 9.42, 10.448], [3.679, 10.112, 8.052], [10.27, 10.38, 7.069], [7.336, 10.475, 11.469], [9.988, 9.17, 8.083], [6.169, 7.696, 6.669], [6.127, 0.39, 8.234], [6.923, 9.446, 8.834], [3.83, 6.322, 10.607], [9.416, 6.224, 5.312], [9.2, 7.764, 5.806], [9.431, 3.144, 9.662], [2.489, 5.492, 11.207], [9.063, 4.518, 14.313], [8.344, 4.288, 16.794], [1.813, 8.349, 9.897], [8.571, 9.499, 8.76], [10.389, 3.931, 8.608], [7.704, 5.599, 9.805], [8.024, 1.068, 10.503], [6.779, 3.287, 10.384], [0.719, 7.274, 10.456], [6.617, 3.075, 13.74], [9.216, 4.729, 5.965], [3.746, 9.859, 6.432], [6.428, 7.874, 8.293], [5.076, 3.48, 5.804], [2.205, 9.547, 5.891], [0.645, 10.102, 5.736], [0.906, 2.618, 6.066], [0.977, 9.071, 8.703], [0.717, 1.18, 5.264], [3.154, 7.411, 9.542], [3.995, 2.358, 6.332], [5.842, 6.102, 6.371], [2.51, 2.918, 5.94], [4.596, 0.791, 8.715], [4.448, 0.896, 10.301], [0.59, 2.769, 7.686], [10.373, 3.712, 5.389], [2.12, 9.365, 11.072], [10.183, 8.895, 5.04], [8.532, 9.834, 12.362], [0.064, 5.687, 16.373], [4.718, 7.206, 15.769], [9.208, 5.268, 22.141], [5.984, 9.094, 17.194], [7.598, 5.424, 18.272], [0.184, 3.187, 15.885], [0.458, 1.132, 22.434], [5.707, 9.041, 23.531], [2.203, 3.794, 23.533], [5.707, 10.515, 22.142], [1.747, 3.858, 18.736], [9.224, 2.391, 19.762], [5.707, 2.542, 21.948], [0.343, 1.436, 20.305], [4.312, 8.983, 19.334], [3.955, 2.498, 23.906], [0.457, 2.503, 23.906], [3.968, 1.485, 20.286], [5.726, 2.284, 19.736], [9.207, 3.796, 23.533], [2.208, 10.518, 22.147], [9.307, 8.075, 19.804], [5.704, 3.793, 23.533], [9.261, 6.658, 18.328], [0.457, 7.751, 23.907], [9.21, 9.045, 23.535], [4.165, 10.429, 17.891], [2.208, 2.545, 21.948], [9.765, 8.137, 13.861], [3.957, 1.131, 22.433], [3.955, 6.379, 22.426], [7.674, 10.232, 17.989], [5.71, 7.791, 21.944], [3.964, 6.648, 20.334], [7.453, 2.498, 23.904], [0.473, 5.485, 18.591], [9.364, 9.192, 18.097], [2.078, 1.702, 19.354], [7.458, 7.748, 23.9], [0.456, 6.384, 22.43], [5.765, 7.761, 19.927], [0.453, 4.945, 23.96], [5.672, 6.623, 18.181], [9.31, 4.259, 19.225], [3.038, 4.791, 16.435], [3.956, 4.939, 23.954], [9.932, 1.199, 16.218], [0.481, 6.45, 20.298], [9.213, 2.547, 21.95], [2.208, 9.043, 23.533], [0.5, 8.99, 20.178], [6.174, 0.549, 12.453], [2.034, 6.938, 18.202], [7.486, 1.518, 20.313], [7.455, 4.94, 23.956], [8.37, 10.284, 16.042], [9.21, 10.517, 22.146], [7.37, 9.066, 19.71], [5.936, 0.953, 18.235], [5.706, 5.265, 22.141], [2.262, 8.259, 19.811], [0.978, 1.579, 17.561], [3.958, 7.746, 23.9], [2.206, 7.794, 21.946], [9.218, 7.797, 21.947], [3.549, 2.012, 17.807], [7.456, 6.38, 22.429], [2.379, 10.255, 18.919], [2.204, 5.267, 22.144], [7.457, 1.129, 22.433], [3.959, 10.188, 23.958], [7.456, 10.189, 23.959], [0.459, 10.193, 23.963], [2.218, 3.0, 16.568], [0.818, 10.612, 15.122], [4.542, 7.143, 11.783], [3.877, 5.173, 18.582], [8.802, 1.485, 17.997], [8.693, 1.968, 14.649], [2.803, 1.881, 15.037], [6.608, 0.93, 14.818], [7.436, 6.463, 20.225], [6.085, 4.036, 18.944], [7.022, 8.05, 13.647], [0.714, 9.625, 12.858], [9.343, 7.919, 16.138], [4.232, 9.495, 11.805], [2.493, 6.847, 15.82], [5.843, 6.147, 13.562], [4.994, 2.538, 11.908]]}, "run_times": ["melt and quench of 2 cells with the learned potential PET-MAD, 64 runs (160 atoms): 2,418 to 5,605 s each on 4 vCPUs (AMD EPYC, Intel Xeon).", "r²SCAN relaxation, 128 runs (160 atoms): 101 to 1,026 s each on 16 vCPUs (AMD EPYC, Intel Xeon).", "HSE06 single point, 4 runs (160 atoms): 413 to 654 s each on 16 vCPUs (AMD EPYC)."]}